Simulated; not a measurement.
{"formula": "AuV3O9", "space_group": "C2/c", "property": "orbital make-up of the electronic states", "method": {"name": "r²SCAN, with Löwdin's projections of the states", "program": "our DFT code", "known_error": "In our tests on 61 crystals, our DFT code and VASP agreed within 0.05 eV on a centre and 1 point on a share nine times in ten, but another choice of orbitals often changes a share by 10 to 60% of itself, and typically moves a centre by 0.1 eV, or by 0.3 for an early metal's d and 0.7 for a metal's p."}, "notes": ["Our DFT code projects the states on free atoms' orbitals, made orthogonal by Löwdin's method, and our own script averages over energy, so counts and shares are approximate.", "A shell's centre is the mean energy of the middle 80% of its filled states, over all its element's atoms, and its marks are the means around their 10% and 90% points. Its count includes its share of the bonds, so a formally empty shell has one too.", "What a shell has below the lowest energy that is counted, as in the 2s bands of N, O and F, is left out, so its count can be short.", "Energies are from the valence-band top, and states are counted down to −12 eV. A shell may have gaps between its marks, so its centre is a mean and needn't be a level. Weight in a distant band can pull a mark far out, and the centre too.", "The shares of the highest filled and the lowest empty state are means over any states that are degenerate with them. Those within 0.3 eV can differ, since a flatter band nearby can outweigh that state.", "The rest of the states lies in shells that aren't named, such as most elements' outer s, or in no orbital, as between the atoms. Most metals' empty p shells aren't projected on, so their neighbours' counts and shares take in part of that weight.", "These states are calculated without spin–orbit coupling, which would split Au 5d.", "The remaining notes are on the crystal's structure and ground state.", "In our tests on compounds of Rh, Ir, Pd, Pt or Au with oxygen or a halogen, the gap in r²SCAN was typically 30 to 50% narrower than HSE06's, which may itself be too wide.", "With spin–orbit coupling a gap in r²SCAN is usually too narrow, so it needn't be nearer the real one than the gap without."], "values": {"filled_shells": {"Au 5d": {"electrons_per_atom": 8.6, "centre_eV": -3.24, "lower_mark_eV": -6.0, "upper_mark_eV": -0.3}, "V 3d": {"electrons_per_atom": 2.9, "centre_eV": -3.34, "lower_mark_eV": -4.8, "upper_mark_eV": -1.4}, "O 2p": {"electrons_per_atom": 4.7, "centre_eV": -2.52, "lower_mark_eV": -4.8, "upper_mark_eV": -0.5}}, "shares_within_0.3_eV_of_the_valence_band_top_percent": {"O 2p": 69, "Au 5d": 24, "V 3d": 4, "the rest": 3}, "shares_within_0.3_eV_of_the_conduction_band_bottom_percent": {"V 3d": 46, "O 2p": 23, "Au 5d": 22, "the rest": 9}, "shares_of_the_highest_filled_state_percent": {"O 2p": 72, "Au 5d": 26, "V 3d": 1, "the rest": 2}, "shares_of_the_lowest_empty_state_percent": {"V 3d": 54, "Au 5d": 19, "O 2p": 19, "the rest": 8}}, "structure": {"cell": {"a": 13.985, "b": 7.355, "c": 9.844, "beta": 122.24}, "sites": [["Au", "4c", 0.25, 0.25, 0], ["V", "4e", 0, 0.5008, 0.25], ["V", "8f", 0.102, 0.1388, 0.1592], ["O", "4a", 0, 0, 0], ["O", "8f", 0.049, 0.3644, 0.1568], ["O", "8f", 0.1024, 0.3692, 0.8965], ["O", "8f", 0.1334, 0.05, 0.3252], ["O", "8f", 0.2284, 0.1524, 0.1687]], "relaxed_in": "r²SCAN", "starting_structure": "a calculated one from the Alexandria database"}, "ground_state": {"method": "r²SCAN", "program": "our DFT code", "energy_above_hull_meV_per_atom": 46, "magnetic_order": "none"}, "run_times": {"this_property": ["Our DFT code, r²SCAN single point with density of states (26 atoms, 4×4×4 k-mesh, 9×9×9 k-mesh for the density of states): 84 s on 16 vCPUs (AMD EPYC)."]}}